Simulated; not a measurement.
{"formula": "CdTcF6", "space_group": "R-3", "property": "Bader charges", "method": {"name": "r²SCAN, with Bader's analysis of the density", "program": "our DFT code", "known_error": "In our tests on over 100 crystals, our DFT code's and VASP's mean charges of an element differed by 0.01 e in the median, and by about 0.3 e at most, in perchlorates, where our DFT code's match a calculation with all the electrons."}, "notes": ["A Bader charge is not an oxidation state: in a salt it's usually smaller, and in an alloy it also counts how the atoms share the space.", "Our own script averages the atoms' charges, and gives any maximum of the density on a bond between two like atoms of a non-metal or metalloid to those atoms.", "The remaining notes are on the crystal's structure and ground state.", "r²SCAN can choose the wrong magnetic order, or give one to a crystal that really has none."], "caution": "The crystal's structure or ground state is in some doubt; see the notes after the results.", "structure": {"cell": {"a": 5.211, "c": 14.716}, "sites": [["Cd", "3a", 0, 0, 0], ["Tc", "3b", 0, 0, 0.5], ["F", "18f", 0.0077, 0.306, 0.5772]], "relaxed_in": "r²SCAN", "starting_structure": "a calculated one from the Alexandria database"}, "values": {"mean_charges_e": {"Cd": 1.58, "Tc": 2.45, "F": -0.67}, "mean_basin_volumes_Å3": {"Cd": 14.3, "Tc": 10.4, "F": 15.1}}, "ground_state": {"method": "r²SCAN", "program": "our DFT code", "energy_above_hull_meV_per_atom": 0, "magnetic_order": "ferromagnetic", "kind_of_order_is_decided_in_this_method": false}, "notes_on_the_results": {"notes": ["The remaining notes are on the crystal's structure and ground state.", "The magnetic order is undecided, since the lowest states are too close to rank with confidence.", "The gap depends on the order: in r²SCAN and on the same k-points, another state, with opposed spins and no net moment, has a gap that is 0.12 eV wider.", "Without a U, the gap in r²SCAN of a compound with moments on an open d shell can be several times too narrow."]}, "run_times": {"this_property": ["Our DFT code, r²SCAN single point with Bader charges (8 atoms, 8×8×8 k-mesh, spin-polarised): 8 s on 16 vCPUs (AMD EPYC)."]}}